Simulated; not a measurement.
{"formula": "Be4B", "space_group": "P4/nmm", "property": "the elastic constants, and the bulk, shear and Young's moduli", "method": {"name": "small strains, starting from the crystal as relaxed in optB88-vdW", "program": "VASP 6.6.1", "run_in": "optB88-vdW", "as_run": ["VASP strained the relaxed crystal, in optB88-vdW."], "in_general": "The cell is strained slightly along each independent direction, its atoms are relaxed, and the elastic constants are read from the stresses, in the ground state's own method and magnetic order. The moduli are Hill's means for a dense polycrystal at 0 K. They say how a perfect crystal gives at first, and nothing of when it yields or breaks. Our DFT code, VASP or ABINIT gives the forces and stresses, and our own scripts fit the constants to them. Outside our DFT code they also relax the atoms, and they correct VASP's stress for its cutoff."}, "notes": ["VASP strained the relaxed crystal, in optB88-vdW."], "structure": {"origin_choice": 2, "cell": {"a": 3.342, "c": 6.995}, "sites": [["Be", "2a", 0.75, 0.25, 0], ["Be", "2c", 0.25, 0.25, 0.4808], ["Be", "4f", 0.75, 0.25, 0.3047], ["B", "2c", 0.25, 0.25, 0.1692]], "relaxed_in": "optB88-vdW", "starting_structure": "a measured one from the Crystallography Open Database"}, "values": {"bulk_modulus_in_GPa": 139, "shear_modulus_in_GPa": 149, "Young's_modulus_in_GPa": 329}, "notes_on_the_results": {"notes": ["Elastic constants in GPa (atoms relaxed under strains of about 2%, x along a and y in the plane of a and b): C₁₁ = 370, C₁₂ = −11.9, C₁₃ = 57.2, C₃₃ = 304, C₄₄ = 171, C₆₆ = 107.", "A polycrystal, by Hill's mean: bulk modulus 139 GPa, shear modulus 149 GPa, Young's modulus 329 GPa, Poisson's ratio 0.10."]}, "run_times": {"this_calculation": ["The learned potential PET-OMat, finite-difference Hessian to precondition DFT's relaxation, 4 runs (10 atoms): 13 to 14 s each on 4 vCPUs (AMD EPYC), summing to 54 s.", "VASP, optB88-vdW relaxation in a fixed cell for the elastic constants, 4 runs (10 atoms, 2,601 k-points, 3 steps): 2.8 to 4.1 min each on 16 vCPUs (AMD EPYC), summing to 14 min.", "Together these used 3.7 vCPU-hours."]}}